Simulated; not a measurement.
{"formula": "MgPt5P", "space_group": "P4/mmm", "property": "surface energy and work function", "of": {"face": "(1 0 0)", "terminations": ["Pt3P, with MgPt2 at 1.96 Å beneath it as cut", "MgPt2, with Pt3P at 1.95 Å beneath it as cut"]}, "method": {"name": "r²SCAN on a slab", "program": "dft", "known_error": "In our r²SCAN tests, work functions were 0.2 eV too low on average and up to 0.7 (37 faces of 16 crystals), and five elements' mean surface energies within 21% of measurement; compounds' are untested."}, "notes": ["The surface stress is rough: in our test on one face of a metal, it went from 0.8 to 1.9 N/m with the mesh and the thickness.", "The cut breaks 22.1 Pt–Pt (2.76 to 2.82 Å), 14.7 Mg–Pt (2.76 to 2.82 Å) and 7.4 Pt–P (2.43 Å) bonds per nm², for the two new faces together.", "The slab's two sides differ, so its energy and stress are their means, and any pair of numbers is in the order of the terminations.", "The slab is bare and stoichiometric. A learned potential (PET-OMat) chose its cut and starting positions, from which r²SCAN relaxed it, with its middle held. A reconstruction may have been missed, and no other thickness was tried.", "The values leave out spin–orbit coupling."], "structure": {"cell": {"a": 3.909, "c": 6.96}, "sites": [["Mg", "1a", 0, 0, 0], ["Pt", "1c", 0.5, 0.5, 0], ["Pt", "4i", 0, 0.5, 0.2921], ["P", "1d", 0.5, 0.5, 0.5]], "relaxed_in": "r²SCAN", "starting_structure": "a calculated one from the Materials Project", "slab": {"atoms": 28, "thickness_A": 15.6, "surface_cell": {"a": 3.91, "b": 6.96, "gamma": 90.0}}}, "values": {"mean_surface_energy_J_per_m2": 2.01, "work_function_eV": [5.36, 4.56], "mean_tensile_surface_stress_averaged_over_directions_N_per_m": 2.3, "outer_atoms_move_out_from_slab_middle_A": [{"Pt": -0.04, "P": -0.01}, {"Mg": -0.04, "Pt": -0.06}]}, "ground_state": {"method": "r²SCAN", "program": "dft", "energy_above_hull_meV_per_atom": 0, "magnetic_order": "none"}, "notes_on_the_results": {"notes": ["Another cut of this face gives 2.13 J/m²."]}, "run_times": {"this_property": ["The learned potential PET-OMat, first guess at the structure, which DFT may not use (7 atoms): 8 s on 4 vCPUs (Intel Xeon).", "The learned potential PET-OMat, screening and relaxations of candidate slabs, 3 runs (at most 112 atoms): from 34 s (1 face) to 2.2 min (13 faces) on 16 vCPUs, summing to 3.5 min.", "r²SCAN relaxation in a fixed cell, 5 runs (cell with vacuum): from 19 s (28 atoms, 49 k-points, 5 steps) to 2.9 min (56 atoms, 30 k-points, 6 steps) on 16 vCPUs (AMD EPYC), summing to 6.1 min.", "r²SCAN single point, 8 runs: from 16 s (14 atoms, 10×10×10 k-mesh) to 2.4 min (56 atoms, 56 k-points, cell with vacuum) on 16 vCPUs (AMD EPYC), summing to 7.4 min.", "r²SCAN single point, 2 runs (7 atoms): 40 s (1,904 k-points) and 55 s (1,960 k-points) on 4 vCPUs (AMD EPYC).", "Together these used 4.6 vCPU-hours.", "These runs were for 5 cuts of its faces together."]}}